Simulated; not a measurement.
{"formula": "AgMgInF6", "space_group": "P4_2nm", "property": "point defect", "of": {"defect": "Zn on In's site"}, "method": {"name": "r²SCAN supercell at one k-point, searched from several starting structures in PBEsol, corrected for its size, and set against HSE06's band edges", "program": "VASP 6.6.1, with our DFT code for the band edges and the permittivity, and pydefect 0.10.1 for the correction", "known_error": "Twenty-four acceptors' levels were 0.26 eV from measured ones on average, and mostly too deep; formation energies were 0.5 eV off for Schottky and Frenkel pairs, nearly all in halides, and a like calculation of neutral oxygen vacancies was 0.8 eV off."}, "notes": ["Charges from +1 to −1 were calculated, in a supercell of 72 atoms whose images lie 10.1 Å apart. There, at one mean-value k-point, away from Γ, VASP relaxed nine defect structures with PBEsol, and then, with r²SCAN, the best at each charge that the defect held. A relaxation stops, often at its first step in the second functional, once it is predicted to gain under 4 meV more in the first or 8 meV in the second, and that gain is counted. One that runs out of steps may have up to 50 meV left. The size correction (after Kumagai and Oba) uses a static permittivity of 5.4 to 6.4 by axis.", "Only the nearest neighbours are listed, so longer bonds may be left out.", "The remaining notes are on the crystal's structure and ground state.", "r²SCAN puts Cu's and Ag's filled d levels too high, so such a compound's gap is typically 1 to 2 eV too narrow, and can close."], "caution": "Some of these results are doubtful; see the notes after them.", "structure": {"cell": {"a": 5.036, "c": 9.84}, "sites": [["Ag", "2a", 0, 0, 0], ["Mg", "2a", 0, 0, 0.3309], ["In", "2a", 0, 0, 0.6697], ["F", "4c", 0.1721, 0.1721, 0.4954], ["F", "4c", 0.2102, 0.2102, 0.1954], ["F", "4c", 0.2222, 0.2222, 0.8083]], "relaxed_in": "r²SCAN", "starting_structure": "a calculated one from the Alexandria database"}, "values": {"stable_charges": null, "transition_levels": null, "formation_energy_with_fermi_level_at_valence_band_top_eV": null, "formation_energy_with_fermi_level_in_mid_gap_eV": null}, "ground_state": {"method": "r²SCAN", "program": "our DFT code", "energy_above_hull_meV_per_atom": 39, "magnetic_order": "none"}, "notes_on_the_results": {"notes": ["The band edges are HSE06's, by our DFT code, 3.6 eV apart. Aligned by the mean electrostatic potential, HSE06's valence-band top lies 1.09 eV below r²SCAN's, and its conduction-band bottom 0.49 eV above r²SCAN's, whose gap is 2.03 eV with the supercell's settings. Unless it is said below, a deep level stays put while those edges move, so its depth changes by that edge's shift.", "The defect's levels aren't settled, since at a charge of +1 a run didn't finish or didn't settle.", "The study goes on without counting those runs of the defect, so none of the numbers below is settled. As the Fermi level rises through the gap, the defect's charge goes from 0 to −1. (0/−1) lies 2.09 eV above the valence-band top and 1.52 eV below the conduction-band bottom: its hole traps itself on a single Ag (one with 6 F neighbours). That comes from the closed shell's own orbital, counted from the band edge, which avoids the self-interaction that spreads such a carrier. This level moves with that edge, so HSE06's shift is no part of its depth. A missing state could only deepen the acceptor level.", "At a charge of −1, it has 6 F at 2.04 to 2.09 Å, where In had 6 F at 2.08 to 2.11 Å. At a charge of 0 the defect has the trapped hole. 82% of its orbital is on one Ag, with 6% on one F nearby. The Ag's 6 bonds to F, of 2.33 to 2.53 Å, shorten by between 0.03 and 0.30 Å.", "Formation energy, not settled: −0.65 eV with the Fermi level in mid-gap (−0.65 eV at the valence-band top and −2.16 eV at the conduction-band bottom), under the conditions of growth that favour the defect most, with chemical potentials, counted from the elements at 0 K, of −4.65 eV for Zn and −6.54 eV for In, in equilibrium with solid InF₃ from the Materials Project, solid Ag₂InF₅ from Alexandria, solid AgF₂ from the Materials Project and solid ZnF₂ from the Materials Project. Where the energy is below zero, the defect would form until it had moved the Fermi level. These energies put the crystal 39 meV per atom above its competing phases of other formulas, so it is taken as level with them, which narrows the chemical potentials' range or fixes them.", "At a charge of 0 the defect can capture an electron from the conduction-band bottom, which frees 1.52 eV. Its luminescence isn't settled, since its levels aren't, so these numbers are only for information. The atoms then move, by 2.9 amu^½ Å in mass-weighted distance, and give 1.28 eV to phonons, so the emission peaks at 0.23 eV. Of that relaxation, 0.43 eV is the correction for the cell's size, mostly for the ions' polarisation beyond it. The motion and its forces are only those within the cell. By the forces that set off that motion, the phonons' mean energy is 49 meV, and so the Huang–Rhys factor is 26. That makes the band 0.59 eV wide at half its height in the cold, and 0.69 eV at 300 K. The two states' parabolas cross 0.01 eV up, which is the classical barrier to capture without light. Any error in HSE06's gap passes into these energies.", "At a charge of +1 at least one starting structure didn't settle, or rearranged the whole cell, and is left out.", "These further numbers aren't settled. A state at a charge of +1 isn't counted, since this method can't put a further, loosely held hole on the same footing as the trapped first one. If it is counted, then by r²SCAN's own states, at +1, 0 and −1, without the trapped one, (+1/0) lies 0.66 eV above the valence-band top."]}, "run_times": {"this_property": ["Our DFT code, r²SCAN single point (18 atoms, 75 k-points): 11 s on 4 vCPUs (AMD EPYC).", "Our DFT code, HSE06 single point with band energies (18 atoms, 75 k-points, bands at 1 k-point): 77 s on 16 vCPUs (AMD EPYC).", "Our DFT code, r²SCAN single point with band energies (18 atoms, 64 k-points, bands at 4 k-points): 13 s on 4 vCPUs (AMD EPYC).", "Our DFT code, r²SCAN DFPT Γ-point phonons, permittivity and Born charges with their ground state (18 atoms, 64 k-points, further k-points of its own for the field's response): 54 s on 16 vCPUs (AMD EPYC).", "pydefect, finite-size charge corrections, 16 runs: 2 to 3 s each on 4 vCPUs (AMD EPYC), summing to 35 s.", "Its runs, timed or not, include those on the perfect crystal, and any on an element, but not those behind its hull of competing phases."]}}